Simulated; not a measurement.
{"material": "amorphous Ti₄₉Ge₃₉Si₁₂ oxide", "family": "optical oxide films and glasses", "design": {"base": "Ti", "second": "Ge", "second_percent": 39, "third": "Si", "third_percent": 12, "fourth": null, "fourth_percent": 0}, "nominal_atomic_percent": {"Ge": 13.0, "O": 66.67, "Si": 4.0, "Ti": 16.33}, "method": "One cell of this glass, which learned potentials quenched from the melt and DFT then relaxed. One cell's values scatter about the glass's. Springs kept the hot anions from pairing. So fast a quench leaves more disorder than a real glass has, and the composition may really crystallise or unmix. VASP then calculated the cells in r²SCAN+rVV10 at one k-point, without spin. A cell counts as relaxed if no force is over 0.15 eV/Å. A learned potential proposes how the ions follow a strain or a field, and directions in which it slides are pinned. That can leave one cell's modulus a fifth too high. The moduli are Voigt's averages, an upper bound. Neighbours are counted within 1.32 times the cation's usual distance to its three nearest anions, and their means are over the cations. The mean bond length averages each kind of bond's median. The formation energy is from the elements' crystals and molecules, whose runs had their own cutoff and k-meshes, with no correction. The electrons' responses are plain r²SCAN's. The spectrum is of independent electrons on a finer mesh, with the empty bands raised by HSE06's shift. Tauc's line is fitted where α is 30,000 to 200,000 per cm, and no gap is given where it ends well below the cells' lowest transitions. The index is at 633 nm, from ε∞ in a finite field, with that spectrum's dispersion.", "check_against_measurements": {"summary": "Against measurements on dense films and bulk glasses of oxides and oxynitrides, this method's mean error, and its root-mean-square error in a change, were: density 1% low and 5% (45 cases); Young's modulus 18% low and 21% (29 cases); index 1% high and 3% (34 cases); dielectric constant κ 3% low and 37% (76 cases); Tauc gap 13% low and 23% (31 cases, and 1 with no value). Over amorphous materials of all sorts, they were 1% high and 2% for 50 bond lengths, and 1% high and 13% for 53 coordination numbers. No formation energy or thermal conductivity was compared.", "properties": {"density": {"bar": "met", "least_change_taken_as_resolved": "12%"}, "Young's modulus": {"bar": "missed, with an error in a change of 21% (23% among films), against a bar of 11% and 64% for predicting no change", "least_change_taken_as_resolved": "26%"}, "refractive index": {"bar": "missed, with an error in a change of 4.1% among films, against a bar of 3.5% and 19% for predicting no change", "least_change_taken_as_resolved": "7%"}, "dielectric constant κ": {"bar": "missed, with an error in a change of 37% (45% among films), against a bar of 15% and 90% for predicting no change", "least_change_taken_as_resolved": "57%"}, "Tauc gap": {"bar": "missed, with an error in a change of 23%, against a bar of 9% and 39% for predicting no change", "least_change_taken_as_resolved": "26%"}, "mean bond length": {"bar": "missed, with an error in a change of 2.7% among films, against a bar of 2% and 22% for predicting no change", "least_change_taken_as_resolved": "4%"}, "mean coordination number": {"bar": "missed, with an error in a change of 13% (15% among films), against a bar of 10% and 69% for predicting no change", "least_change_taken_as_resolved": "17%"}}}, "atoms_in_the_cell": {"Ge": 13, "O": 66, "Si": 4, "Ti": 16}, "density_g_per_cm3": 3.395, "mean_coordination": 4.394, "mean_bond_length_angstrom": 1.786, "formation_energy_ev_per_atom": -2.582, "static_dielectric_constant": 9.169, "refractive_index": 1.871, "tauc_gap_ev": 4.541, "electronic_dielectric_constant": 3.376, "hse06_gap_between_levels_at_gamma_ev": 4.368, "failures": ["It gave no elastic constants. They came out unstable, which this method's noise can cause."], "structure_from_the_learned_potential": {"cubic_cell_side_angstrom": 11.219, "positions_angstrom": {"Ge": [[0.229, 0.106, 0.192], [7.953, 8.538, 8.112], [5.725, 8.39, 10.231], [5.073, 2.013, 5.164], [2.243, 2.489, 4.216], [5.65, 4.536, 7.018], [7.781, 4.031, 2.621], [10.379, 10.533, 8.49], [2.922, 6.028, 6.909], [1.916, 2.928, 7.329], [9.879, 0.916, 5.769], [5.393, 5.311, 10.148], [7.312, 0.112, 4.16]], "O": [[2.712, 4.42, 7.651], [10.279, 0.166, 10.035], [1.803, 0.267, 10.78], [4.369, 4.853, 0.247], [8.743, 7.336, 9.107], [2.056, 10.315, 6.215], [4.716, 3.609, 5.826], [1.48, 9.354, 3.457], [7.2, 5.466, 10.178], [0.234, 3.256, 7.555], [4.827, 9.705, 10.821], [3.25, 10.687, 1.622], [6.657, 2.943, 1.887], [7.057, 5.615, 6.422], [3.03, 6.359, 5.161], [1.114, 2.188, 2.933], [6.667, 1.735, 4.59], [4.709, 6.956, 10.137], [0.64, 6.367, 3.972], [11.066, 10.144, 1.369], [2.608, 7.456, 7.898], [11.027, 0.169, 4.608], [7.649, 4.217, 4.346], [6.181, 0.164, 2.631], [0.059, 5.484, 9.281], [8.394, 0.096, 5.647], [10.371, 8.707, 4.347], [3.544, 7.815, 1.588], [7.041, 3.287, 7.031], [0.51, 8.433, 6.328], [8.738, 10.048, 8.327], [8.159, 8.012, 6.488], [3.16, 10.241, 8.437], [5.689, 4.071, 8.889], [4.662, 0.772, 6.34], [8.02, 6.942, 4.202], [0.355, 4.216, 0.79], [7.604, 0.768, 0.285], [0.839, 5.983, 6.62], [6.515, 9.942, 4.848], [9.049, 4.381, 8.016], [5.737, 7.582, 5.313], [2.616, 1.691, 8.323], [10.574, 1.592, 0.697], [7.461, 5.581, 1.884], [8.169, 1.745, 8.901], [8.712, 10.977, 3.066], [2.048, 1.838, 5.873], [1.83, 4.117, 4.669], [6.09, 8.244, 2.788], [9.526, 6.368, 0.129], [2.736, 5.453, 2.604], [9.759, 5.587, 5.957], [7.161, 7.833, 11.208], [8.638, 3.336, 10.667], [9.453, 3.474, 2.513], [8.982, 8.382, 2.016], [0.417, 9.389, 8.834], [6.299, 8.726, 8.611], [4.666, 5.953, 7.344], [1.598, 6.529, 0.171], [4.072, 9.284, 4.121], [4.674, 1.236, 0.164], [3.871, 2.003, 3.825], [9.603, 2.64, 5.639], [10.779, 0.436, 7.233]], "Si": [[5.59, 8.798, 4.247], [8.205, 6.734, 10.514], [2.09, 5.603, 4.08], [7.215, 7.015, 5.615]], "Ti": [[3.13, 0.335, 7.176], [8.438, 4.028, 5.951], [3.609, 11.068, 11.125], [10.838, 4.942, 7.605], [0.021, 5.713, 11.028], [3.174, 6.171, 0.987], [6.175, 1.291, 1.301], [7.779, 3.526, 8.966], [1.852, 9.041, 7.719], [0.658, 9.803, 4.98], [10.891, 6.966, 5.371], [3.078, 9.233, 2.633], [9.905, 9.698, 2.771], [7.603, 7.311, 2.468], [8.875, 1.564, 10.571], [11.016, 2.931, 1.879]]}}, "structure_relaxed_by_dft": {"cubic_cell_side_angstrom": 11.208, "positions_angstrom": {"Ge": [[0.232, 0.133, 0.2], [7.964, 8.54, 8.084], [5.728, 8.418, 10.203], [5.062, 2.002, 5.157], [2.223, 2.477, 4.202], [5.652, 4.52, 7.007], [7.769, 4.043, 2.606], [10.387, 10.54, 8.478], [2.92, 6.008, 6.908], [1.888, 2.911, 7.312], [9.916, 0.923, 5.756], [5.378, 5.34, 10.114], [7.331, 0.11, 4.18]], "O": [[2.705, 4.396, 7.646], [10.278, 0.183, 10.025], [1.807, 0.301, 10.773], [4.338, 4.884, 0.227], [8.755, 7.343, 9.092], [2.049, 10.28, 6.218], [4.709, 3.601, 5.815], [1.487, 9.264, 3.461], [7.19, 5.488, 10.153], [0.212, 3.266, 7.571], [4.841, 9.741, 10.814], [3.233, 10.66, 1.657], [6.686, 2.902, 1.888], [7.062, 5.6, 6.421], [3.004, 6.346, 5.155], [1.112, 2.191, 2.894], [6.67, 1.729, 4.604], [4.712, 6.989, 10.079], [0.6, 6.354, 3.969], [11.086, 10.138, 1.368], [2.578, 7.425, 7.905], [11.064, 0.163, 4.594], [7.63, 4.208, 4.334], [6.185, 0.137, 2.648], [0.062, 5.51, 9.288], [8.427, 0.099, 5.655], [10.336, 8.704, 4.332], [3.604, 7.774, 1.604], [7.045, 3.261, 7.011], [0.466, 8.426, 6.328], [8.746, 10.056, 8.3], [8.193, 7.986, 6.466], [3.161, 10.201, 8.429], [5.69, 4.066, 8.879], [4.65, 0.757, 6.336], [8.036, 6.916, 4.18], [0.381, 4.212, 0.736], [7.565, 0.706, 0.247], [0.806, 5.975, 6.609], [6.54, 9.924, 4.868], [9.027, 4.382, 8.026], [5.752, 7.56, 5.308], [2.576, 1.661, 8.311], [10.53, 1.603, 0.709], [7.412, 5.582, 1.852], [8.206, 1.738, 8.869], [8.727, 10.983, 3.062], [2.018, 1.82, 5.858], [1.784, 4.097, 4.685], [6.103, 8.251, 2.792], [9.511, 6.37, 0.144], [2.69, 5.42, 2.613], [9.726, 5.561, 5.954], [7.161, 7.857, 11.188], [8.555, 3.319, 10.685], [9.459, 3.539, 2.489], [8.98, 8.376, 1.984], [0.424, 9.382, 8.844], [6.31, 8.753, 8.581], [4.666, 5.943, 7.337], [1.581, 6.596, 0.203], [4.08, 9.283, 4.138], [4.645, 1.267, 0.228], [3.86, 1.997, 3.813], [9.636, 2.647, 5.612], [10.818, 0.457, 7.229]], "Si": [[5.603, 8.792, 4.257], [8.199, 6.748, 10.5], [2.045, 5.584, 4.09], [7.233, 6.992, 5.599]], "Ti": [[3.122, 0.312, 7.18], [8.435, 4.003, 5.934], [3.605, 11.077, 11.16], [10.815, 4.956, 7.616], [0.027, 5.746, 11.032], [3.144, 6.153, 1.013], [6.176, 1.258, 1.314], [7.768, 3.513, 8.965], [1.845, 9.021, 7.717], [0.661, 9.766, 4.972], [10.837, 6.962, 5.368], [3.092, 9.187, 2.646], [9.897, 9.684, 2.752], [7.599, 7.308, 2.453], [8.837, 1.55, 10.564], [11.007, 2.957, 1.857]]}}, "run_times": ["melt and quench on the learned potential PET-MAD-S 1.6 (with VASP's single points, to correct its pressure), 6 runs (99 to 102 atoms): 8,322 to 13,770 s each on 4 vCPUs (AMD EPYC).", "r²SCAN+rVV10 relaxation in VASP, 6 runs (99 to 102 atoms): 667 to 2,366 s each on 16 vCPUs (AMD EPYC, Intel Xeon).", "r²SCAN response to a field in VASP, 4 runs (99 to 102 atoms): 1,846 to 2,530 s each on 16 vCPUs (AMD EPYC, Intel Xeon).", "r²SCAN response to a field in VASP (again, by damped steps, as the Born charges had missed their sum rule), 3 runs (99 to 102 atoms): 2,871 to 5,921 s each on 16 vCPUs (AMD EPYC).", "r²SCAN+rVV10 force constants in VASP, 4 runs (99 to 102 atoms): 1,340 to 2,134 s each on 16 vCPUs (AMD EPYC, Intel Xeon).", "r²SCAN+rVV10 elastic constants in VASP, 5 runs (99 to 102 atoms): 2,053 to 5,278 s each on 16 vCPUs (AMD EPYC, Intel Xeon).", "HSE06 levels in VASP, 4 runs (99 to 102 atoms): 253 to 576 s each on 16 vCPUs (AMD EPYC, Intel Xeon).", "r²SCAN optical spectrum in VASP, 4 runs (99 to 102 atoms): 626 to 2,285 s each on 16 vCPUs (AMD EPYC, Intel Xeon).", "r²SCAN+rVV10 elastic constants in VASP, with no result: 3,981 s on 16 vCPUs (AMD EPYC)."]}